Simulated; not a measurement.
{"formula": "Y5Co4Si10", "space_group": "P4/mbm", "property": "plasma frequency and Fermi velocity", "method": {"name": "r²SCAN", "program": "The DFT code and BoltzTraP2 26.3.1", "known_error": "In our tests on 28 metals, its plasma frequencies missed the measured ones by 13% in the median and were mostly too high, most of all in the magnets Fe and FeSn, at 1.7 and 2.6 times the measured."}, "notes": ["BoltzTraP2 interpolated the bands from 112 irreducible k-points. The sums over the Fermi surface are at 300 K, without spin–orbit coupling. The plasma frequency is Drude's, unscreened. All electrons are taken to have one mean free path λ, which isn't calculated. Correlations that make electrons heavier are left out.", "The remaining notes are on the crystal's structure and ground state.", "r²SCAN puts the magnetic metals Cr, Fe and Co too low in energy beside many of their compounds, so one that has been made can seem unstable, most of all where that element is among its competing phases."], "structure": {"cell": {"a": 12.38, "c": 4.063}, "sites": [["Y", "2a", 0, 0, 0], ["Y", "4h", 0.1099, 0.6099, 0.5], ["Y", "4h", 0.3206, 0.8206, 0.5], ["Co", "8i", 0.0255, 0.2436, 0], ["Si", "4g", 0.4313, 0.9313, 0], ["Si", "8i", 0.1519, 0.8014, 0], ["Si", "8j", -0.0055, 0.1701, 0.5]], "relaxed_in": "r²SCAN", "starting_structure": "a guess, made by putting other elements into a known structure and scaling its cell"}, "values": {"plasma_frequency_eV": 2.92, "rms_fermi_velocity_1e5_m_per_s": 3.57, "resistivity_times_mean_free_path_1e-16_ohm_m2": 22.3, "lowest_plasma_frequency_eV": 1.78, "highest_plasma_frequency_eV": 4.39, "resistivity_times_mean_free_path_along_best_axis_1e-16_ohm_m2": 10.8, "resistivity_times_mean_free_path_along_worst_axis_1e-16_ohm_m2": 48.2}, "ground_state": {"method": "r²SCAN", "program": "dft", "energy_above_hull_meV_per_atom": 60, "magnetic_order": "none"}, "notes_on_the_results": {"notes": ["The plasma frequency is 1.78 eV in the ab plane and 4.39 along c, with a root mean square of 2.92. On their own k-mesh, these sums have 0.42 states per eV and atom at the Fermi level.", "The resistivity times λ is 48.2 × 10⁻¹⁶ Ω m² in the ab plane and 10.8 along c, with a harmonic mean of 22.3."]}, "run_times": {"this_property": ["r²SCAN single point with band energies, 5 runs (38 atoms, 80 k-points): from 23 s (bands at 24 k-points) to 3.5 min (bands at 320 k-points) on 16 vCPUs (Intel Xeon), summing to 8.3 min.", "BoltzTraP2, band interpolation and Boltzmann transport, 3 runs (38 atoms, 17 bands): from 3 s (51 irreducible k-points) to 14 s (24 irreducible k-points) on 4 vCPUs (AMD EPYC), summing to 23 s.", "Together these used 2.2 vCPU-hours."]}}